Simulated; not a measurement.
{"formula": "PdAl", "space_group": "R-3", "property": "electric field gradients and quadrupole couplings", "method": {"name": "r²SCAN", "program": "our DFT code", "known_error": "In our tests on 74 crystals, 83 quadrupole couplings of various elements lay typically 10% from the measured ones, and within 25% four times in five, though small ones can be far off."}, "notes": ["The gradients are for atoms at rest. Vzz is the tensor's principal value of largest size. A coupling is the size of eQVzz/h, for the isotope's tabulated quadrupole moment Q (Stone, IAEA, INDC(NDS)-0833, 2021). A site's number counts its element's sites in the structure's order.", "The remaining notes are on the crystal's structure and ground state.", "A real form can lie above another if it is made at high pressure or temperature. DFT can also misrank two forms, as r²SCAN puts rutile above anatase, and hcp Co above bcc."], "caution": "Some of these results are doubtful; see the notes after them.", "values": {"sites": {"Pd1": {"Vzz_1e21_V_per_m2": -0.13, "asymmetry": 0.0, "isotope": "105Pd", "quadrupole_coupling_size_MHz": 2.04, "highest_NQR_line_MHz": 0.612}, "Pd2": {"Vzz_1e21_V_per_m2": 2.33, "asymmetry": 0.89, "isotope": "105Pd", "quadrupole_coupling_size_MHz": 37.1, "highest_NQR_line_MHz": 10.0}, "Pd3": {"Vzz_1e21_V_per_m2": -2.81, "asymmetry": 0.63, "isotope": "105Pd", "quadrupole_coupling_size_MHz": 44.9, "highest_NQR_line_MHz": 12.6}, "Al1": {"Vzz_1e21_V_per_m2": 0.01}, "Al2": {"Vzz_1e21_V_per_m2": 1.34, "asymmetry": 0.19, "Vzz_axis": "at 68° to its shortest bond (to Pd)", "isotope": "27Al", "quadrupole_coupling_size_MHz": 4.75, "highest_NQR_line_MHz": 1.41}, "Al3": {"Vzz_1e21_V_per_m2": 1.63, "asymmetry": 0.23, "Vzz_axis": "at 75° to its shortest bond (to Pd)", "isotope": "27Al", "quadrupole_coupling_size_MHz": 5.79, "highest_NQR_line_MHz": 1.72}}}, "structure": {"cell": {"a": 15.639, "c": 5.276}, "sites": [["Pd", "3a", 0, 0, 0], ["Pd", "18f", 0.0133, 0.43, 0.3314], ["Pd", "18f", 0.0679, 0.8897, 0.3349], ["Al", "3b", 0, 0, 0.5], ["Al", "18f", 0.014, 0.4296, 0.8317], ["Al", "18f", 0.0688, 0.8889, 0.8334]], "relaxed_in": "r²SCAN", "starting_structure": "a calculated one from the Materials Project"}, "ground_state": {"method": "r²SCAN", "program": "our DFT code", "energy_above_hull_meV_per_atom": 6, "magnetic_order": "none"}, "notes_on_the_results": {"notes": ["By Löwdin's projections, Al1's p orbital along the axis of Vzz holds 0.75 electrons, and the two across it 0.73 each on average; Al2's p orbital along the axis of Vzz holds 0.68 electrons, and the two across it 0.77 each on average; Al3's p orbital along the axis of Vzz holds 0.68 electrons, and the two across it 0.80 each on average. These counts move charge from anions to cations, so they compare only between sites with like neighbours, and to about 0.03 electron. In our tests an imbalance of under 0.2 electron followed the gradient poorly.", "The gradient at Pd1, Pd2 and Pd3 is what is left of large parts that cancel. In our repeats of gradients over 0.3 × 10²¹ V/m² that passed our other checks, our DFT code's and VASP's sizes differed by over a quarter at 3 of 36 sites of Pd and 12 of 55 of Pt.", "At Pd1, Pd2 and Pd3, a coarser mesh of k-points may change the gradient by up to a quarter, or by 0.04 × 10²¹ V/m² where it is small.", "At Al1 the asymmetry comes out as 0.00, with Vzz along c (towards a neighbouring Pd), and 27Al's coupling and highest NQR line as 0.042 and 0.013 MHz. Only Vzz is given as a value, and it shows only that the gradient is near zero, since in a metal so small a one may be mostly the k-mesh's noise.", "Where the asymmetry is near 1, Vzz's sign and axis say little.", "The remaining notes are on the crystal's structure and ground state.", "The crystal lies 6 meV per atom above another structure of this formula, one from the Materials Project in space group P2_13."]}, "run_times": {"this_property": ["Our DFT code, r²SCAN single point with electric field gradients, 2 runs (26 atoms): 11 s (160 k-points) and 16 s (320 k-points) on 16 vCPUs (AMD EPYC).", "Our DFT code, r²SCAN single point (26 atoms, 250 k-points): 21 s on 16 vCPUs (AMD EPYC).", "Together these used 13 vCPU-minutes."]}}